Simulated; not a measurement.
{"material": "AlN with B on 8.33% of the cation sites, stress-free", "series": ["AlN with 4 X on cation sites, in a cell of 48 formula units, stress-free: the element X changes", "AlN with n B on cation sites, in a cell of 48 formula units, stress-free: the number n changes", "Wurtzites with 4 B on cation sites, in a cell of 48 formula units, stress-free: the host changes", "AlN with 4 B on cation sites, in a cell of 48 formula units, stress-free: the dopants' arrangement changes"], "method": "Plane-wave PAW DFT in our DFT code, with static nuclei, in a neutral periodic cell of 48 formula units, Al44B4N48. Structures were searched with the learned potential PET-MAD, which also proposed the steps, and relaxed on r²SCAN+rVV10's forces at the k-point (¼, ¼, ¼). Values in r²SCAN, PBEsol and LDA are each relaxed again in that functional, on its own lattice, and HSE06's are single points on the r²SCAN+rVV10 structures. Energies, gaps and charges are taken on four k-points that include Γ, after a search for lower electronic states, which also tries spin in the main method, and in the others if the gap is narrow. A gap is between the last filled and the first empty level there, a defect's included. The smooth cutoff is centred at 570 eV, or 510 eV in HSE06. The cell's size and c/a are free, and it keeps its hexagonal or cubic shape. The cations are in one fixed quasi-random arrangement. Coordinations are Hoppe's effective ones, with their weighted bond lengths. The layered structure is the wurtzite's own cell, relaxed with each column's mean buckling held at zero, so it needn't be a minimum. Rock salt and zinc blende have a quasi-random arrangement of their own. Two cells' levels are lined up by the mean electrostatic potential at their N atoms. There is no vibrational, surface or interface energy.", "known_errors": ["The checks against measurements give mean differences, for r²SCAN+rVV10 unless another method is named. Our marks were set beforehand. A value's is in brackets, and changes between compositions or stresses have to be within 50% of their size, with 80% going the right way.", "The lattice constant a, against AlScN and GaScN films: 0.8% off on 13 values (mark 1%); the changes are 31% off; 9 of 9 go the right way. This met our marks.", "The ratio c/a, against AlScN, AlBN, GaScN and ZnMgO films: 0.9% off on 20 values (mark 1.5%); the changes are 33% off; 12 of 12 go the right way. This met our marks.", "The HSE06 gap, against AlScN, AlBN, AlYN and ZnMgO films: 12% off on 13 values (mark 10%); the changes are 39% off; 7 of 8 go the right way. This missed our marks.", "The dopant's share past which rock salt is lower than wurtzite, against where it first appears in films: 33% off on 4 values (mark 25%). This missed our marks. It's 49% against 35 to 40% in AlScN, 37% against 58% in ZnMgO, and 19% against 30% in AlCrN.", "Other dopants weren't checked, nor the effects of vacancies or strain.", "VASP's r²SCAN+rVV10 differs by 1% on 7 energies (of 339 meV per formula unit on average).", "In undoped crystals, on 33 energies (of 350 meV per formula unit on average), the differences from the RPA are 3% for r²SCAN+rVV10, 5% for r²SCAN, 9% for PBEsol, 6% for LDA and 4% for HSE06.", "A doped cell's stress-free phases are searched twice, the second time harder. So a lower form may remain.", "Another quasi-random arrangement of the dopants changed 36 energies between phases by 5% on average, and 27 meV per formula unit at most."], "energy_over_the_wurtzite_phase_meV_per_formula_unit": {"layered hexagonal (held flat)": {"r²SCAN+rVV10": 271.3, "r²SCAN": 278.2, "PBEsol": 243.8, "LDA": 246.1, "HSE06": 271.3, "methods_agree_on_the_sign": "yes"}, "rock salt": {"r²SCAN+rVV10": 377.7, "r²SCAN": 410.6, "PBEsol": 299.3, "LDA": 292.6, "HSE06": 371.5, "methods_agree_on_the_sign": "yes"}, "zinc blende": {"r²SCAN+rVV10": 44.1, "r²SCAN": 44.4, "PBEsol": 41.6, "LDA": 42.0, "HSE06": 48.5, "methods_agree_on_the_sign": "yes"}}, "lowest_of_these": {"r²SCAN+rVV10": "wurtzite", "r²SCAN": "wurtzite", "PBEsol": "wurtzite", "LDA": "wurtzite", "HSE06": "wurtzite"}, "changes": {"from": "AlN, stress-free", "the layered hexagonal (held flat) phase's energy over the wurtzite phase's, in meV per formula unit": {"r²SCAN+rVV10": 53.9, "r²SCAN": 50.8, "PBEsol": 59.1, "LDA": 64.9, "HSE06": 55.4, "methods_agree_on_the_sign": "yes"}, "the rock salt phase's energy over the wurtzite phase's, in meV per formula unit": {"r²SCAN+rVV10": 76.8, "r²SCAN": 68.4, "PBEsol": 90.6, "LDA": 98.6, "HSE06": 81.1, "methods_agree_on_the_sign": "yes"}, "the zinc blende phase's energy over the wurtzite phase's, in meV per formula unit": {"r²SCAN+rVV10": -3.8, "r²SCAN": -3.9, "PBEsol": -2.9, "LDA": -3.1, "HSE06": -3.8, "methods_agree_on_the_sign": "yes"}, "the wurtzite phase's gap, in eV": {"r²SCAN+rVV10": 0.05, "r²SCAN": 0.05, "PBEsol": 0.05, "LDA": 0.03, "HSE06": 0.06, "methods_agree_on_the_sign": "too close to tell"}, "the wurtzite phase's last filled and first empty levels, in eV": {"HSE06": [0.17, 0.23]}}, "phases": {"wurtzite": {"search": "PET-MAD relaxed 51 starts, of which 51 kept this phase, and r²SCAN+rVV10 refined 2.", "r²SCAN+rVV10": {"a_A": 3.061, "c_A": 4.906, "c_over_a": 1.603, "mean_u": 0.3816, "least_and_most_buckling_of_a_column_A": [0.53, 0.71], "volume_per_cation_site_A3": 19.91, "by_element": {"Al": {"coordination": 4.0, "bond_A": 1.883, "bader_charge_e": 2.5}, "B": {"coordination": 4.0, "bond_A": 1.66, "bader_charge_e": 2.19}, "N": {"coordination": 3.8, "bond_A": 1.851, "bader_charge_e": -2.47}}}, "r²SCAN": {"a_A": 3.065, "c_A": 4.913}, "PBEsol": {"a_A": 3.069, "c_A": 4.914}, "LDA": {"a_A": 3.046, "c_A": 4.876}, "gap_eV": {"r²SCAN+rVV10": 4.94, "r²SCAN": 4.95, "PBEsol": 4.16, "LDA": 4.45, "HSE06": 5.69}}, "layered hexagonal (held flat)": {"r²SCAN+rVV10": {"a_A": 3.203, "c_A": 4.285, "c_over_a": 1.338, "mean_u": 0.5, "least_and_most_buckling_of_a_column_A": [0.0, 0.0], "volume_per_cation_site_A3": 19.03, "by_element": {"Al": {"coordination": 4.3, "bond_A": 1.92, "bader_charge_e": 2.52}, "B": {"coordination": 3.0, "bond_A": 1.553, "bader_charge_e": 2.26}, "N": {"coordination": 3.6, "bond_A": 1.839, "bader_charge_e": -2.5}}}, "r²SCAN": {"a_A": 3.204, "c_A": 4.3}, "PBEsol": {"a_A": 3.216, "c_A": 4.281}, "LDA": {"a_A": 3.193, "c_A": 4.232}, "gap_eV": {"r²SCAN+rVV10": 3.68, "r²SCAN": 3.71, "PBEsol": 3.0, "LDA": 3.17, "HSE06": 4.4}, "last_filled_and_first_empty_levels'_shifts_from_the_wurtzite_phase_eV": {"HSE06": [1.3, 0.01]}}, "rock salt": {"search": "PET-MAD relaxed 67 starts, of which 67 kept this phase, and r²SCAN+rVV10 refined 4.", "r²SCAN+rVV10": {"a_A": 4.042, "volume_per_cation_site_A3": 16.51, "by_element": {"Al": {"coordination": 5.7, "bond_A": 2.01, "bader_charge_e": 2.54}, "B": {"coordination": 3.0, "bond_A": 1.494, "bader_charge_e": 2.26}, "N": {"coordination": 4.6, "bond_A": 1.889, "bader_charge_e": -2.52}}}, "r²SCAN": {"a_A": 4.048}, "PBEsol": {"a_A": 4.052}, "LDA": {"a_A": 4.017}, "gap_eV": {"r²SCAN+rVV10": 3.96, "r²SCAN": 4.01, "PBEsol": 3.25, "LDA": 3.25, "HSE06": 4.72}, "last_filled_and_first_empty_levels'_shifts_from_the_wurtzite_phase_eV": {"HSE06": [0.8, -0.17]}}, "zinc blende": {"search": "PET-MAD relaxed 51 starts, of which 51 kept this phase, and r²SCAN+rVV10 refined 2.", "r²SCAN+rVV10": {"a_A": 4.306, "volume_per_cation_site_A3": 19.96, "by_element": {"Al": {"coordination": 4.0, "bond_A": 1.884, "bader_charge_e": 2.49}, "B": {"coordination": 3.9, "bond_A": 1.662, "bader_charge_e": 2.17}, "N": {"coordination": 3.8, "bond_A": 1.853, "bader_charge_e": -2.46}}}, "r²SCAN": {"a_A": 4.311}, "PBEsol": {"a_A": 4.315}, "LDA": {"a_A": 4.282}, "gap_eV": {"r²SCAN+rVV10": 3.78, "r²SCAN": 3.81, "PBEsol": 3.08, "LDA": 3.13, "HSE06": 4.43}, "last_filled_and_first_empty_levels'_shifts_from_the_wurtzite_phase_eV": {"HSE06": [-0.14, -1.41]}}}, "r²SCAN+rVV10_structure_of_the_wurtzite_phase": {"cell_A": [[9.184, 0.0, 0.0], [0.0, 10.605, 0.0], [0.0, 0.0, 9.813]], "fractional_positions": {"Al": "0.0007 0.9979 0.0005; 0.1682 0.2500 0.0001; 0.9991 0.1669 0.2499; 0.1729 0.4175 0.2546; 0.0049 0.0008 0.5004; 0.1725 0.2473 0.5007; 0.9997 0.1659 0.7514; 0.1727 0.4158 0.7437; 0.0014 0.4994 0.0005; 0.1691 0.7503 0.9996; 0.9971 0.6666 0.2503; 0.1722 0.9175 0.2556; 0.0064 0.5020 0.5009; 0.1739 0.7471 0.5013; 0.9990 0.6670 0.7512; 0.1703 0.9166 0.7437; 0.3341 0.9996 0.9985; 0.4986 0.2541 0.9932; 0.3368 0.1633 0.2535; 0.4972 0.4234 0.2526; 0.4941 0.2538 0.5044; 0.3355 0.1695 0.7451; 0.3346 0.4992 0.9922; 0.5020 0.7485 0.0039; 0.3379 0.6601 0.2544; 0.4995 0.9146 0.2550; 0.4962 0.7475 0.4947; 0.3388 0.6604 0.7442; 0.4983 0.9163 0.7440; 0.6647 0.0002 0.0000; 0.8327 0.2514 0.0012; 0.6648 0.1699 0.2501; 0.8306 0.4237 0.2514; 0.6598 0.0035 0.5006; 0.8333 0.2524 0.5007; 0.6647 0.1726 0.7508; 0.8279 0.4173 0.7499; 0.6623 0.5028 0.9986; 0.8283 0.7475 0.0048; 0.8283 0.9132 0.2515; 0.6564 0.5016 0.4983; 0.8305 0.7491 0.4948; 0.6616 0.6625 0.7493; 0.8306 0.9151 0.7493", "B": "0.3351 0.9994 0.5044; 0.5001 0.4171 0.7452; 0.3400 0.4950 0.5052; 0.6646 0.6667 0.2542", "N": "0.9998 0.9958 0.1942; 0.1695 0.2492 0.1942; 0.0013 0.1692 0.4410; 0.1883 0.4225 0.4507; 0.9992 0.9983 0.6914; 0.1659 0.2483 0.6904; 0.9997 0.1662 0.9438; 0.1671 0.4162 0.9363; 0.0034 0.4989 0.1937; 0.1703 0.7499 0.1943; 0.0026 0.6699 0.4408; 0.1875 0.9229 0.4498; 0.9998 0.4999 0.6919; 0.1692 0.7465 0.6917; 0.9988 0.6680 0.9446; 0.1683 0.9169 0.9368; 0.3362 0.9982 0.1881; 0.4996 0.2563 0.1886; 0.3360 0.1478 0.4486; 0.4791 0.4233 0.4441; 0.3355 0.0026 0.6713; 0.5000 0.2697 0.6967; 0.3338 0.1655 0.9371; 0.4990 0.4189 0.9169; 0.3338 0.4993 0.1825; 0.5163 0.7414 0.2012; 0.3343 0.6441 0.4491; 0.4805 0.9232 0.4480; 0.3515 0.4900 0.6785; 0.5013 0.7494 0.6851; 0.3354 0.6666 0.9378; 0.4990 0.9149 0.9380; 0.6641 0.0012 0.1932; 0.8320 0.2542 0.1928; 0.6627 0.1721 0.4423; 0.8320 0.4211 0.4435; 0.6646 0.0042 0.6915; 0.8340 0.2507 0.6918; 0.6662 0.1676 0.9418; 0.8310 0.4187 0.9428; 0.6633 0.5184 0.1968; 0.8139 0.7401 0.1991; 0.6640 0.6675 0.4216; 0.8313 0.9190 0.4426; 0.6474 0.4915 0.6928; 0.8290 0.7461 0.6875; 0.6651 0.6670 0.9380; 0.8321 0.9148 0.9429"}}, "run_times": ["one phase's search with PET-MAD, and its r²SCAN+rVV10 relaxations in our DFT code, 3 runs (96 atoms): 126 to 196 s each on 4 vCPUs (AMD EPYC).", "one phase's search with PET-MAD, and its r²SCAN+rVV10 relaxations in our DFT code, 3 runs (96 atoms): 102 to 239 s each on 8 vCPUs (AMD EPYC).", "one route's r²SCAN+rVV10 relaxations and elastic bands in our DFT code, with starts and steps from PET-MAD (96 atoms): 584 s on 4 vCPUs (AMD EPYC).", "r²SCAN+rVV10 single points in our DFT code, with a search for lower electronic states and Bader charges (96 atoms): 222 s on 16 vCPUs (AMD EPYC).", "the phases, bands and saddle relaxed again in r²SCAN, in our DFT code, with steps from PET-MAD (96 atoms): 299 s on 8 vCPUs (AMD EPYC).", "r²SCAN single points in our DFT code, with a search for lower electronic states (96 atoms): 49 s on 16 vCPUs (AMD EPYC).", "the phases, bands and saddle relaxed again in PBEsol, in our DFT code, with steps from PET-MAD (96 atoms): 295 s on 8 vCPUs (AMD EPYC).", "PBEsol single points in our DFT code, with a search for lower electronic states (96 atoms): 29 s on 16 vCPUs (AMD EPYC).", "the phases, bands and saddle relaxed again in LDA, in our DFT code, with steps from PET-MAD (96 atoms): 243 s on 8 vCPUs (AMD EPYC).", "LDA single points in our DFT code, with a search for lower electronic states (96 atoms): 34 s on 16 vCPUs (AMD EPYC).", "HSE06 single points in our DFT code, with a search for lower electronic states (96 atoms): 49 s on one H200."]}